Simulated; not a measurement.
{"material": "amorphous SiO₂/largely crystalline HfO₂ with an oxide layer of 75% Ta and 25% Li", "family": "dipole layers between amorphous silica and largely crystalline hafnia", "design": {"dopant": "Li", "codopant": "Ta", "share": 75}, "added_cations_1e14_per_cm2": {"Li": 1.81, "Ta": 5.44}, "method": "Learned potentials made this structure. NEP89 quenched the two films, and PET-MAD relaxed them, and then, with every mass set to 25 u, melted the middle of the stack at 5000 K, held it at 3200 K for 4.5 ps, cooled it to 1400 K in 9 ps and then to 100 K, and relaxed it. r²SCAN at 500 eV (PAW, Γ point, dipole correction) then relaxed it for up to 12 steps, towards 0.12 eV/Å. Atoms tagged 0 stayed where the potentials put them, and those tagged 2 moved as one body. The undoped stacks' and crystalline oxides' values were calculated beforehand in the DFT code, with the same PAW files. A threshold shift is the vacuum step of a blank, which is the same stack with a layer of HfO₂, less this stack's.", "check_against_measurements": "This method missed its check: for six elements, differences between mean shifts were 0.32 V off, where 0.25 was allowed and predicting no change gives 0.44. That supports a large change's direction, and not its size. The other quantities are unchecked. No measured shift was compared for Li.", "limits": "There is no silicon channel, gate metal or fixed charge, and the layer was put at the interface by hand. The potentials have no explicit long-range electrostatics. PET-MAD's energies favour large dipoles more than r²SCAN's do, so it probably exaggerates differences between layers. The slab's free faces can set its gap. The melt's height is fixed by an assumed volume for each oxide, which the added thickness mostly repeats.", "note": "This is one small glass. Its step scatters from glass to glass by 0.6 to 1.2 V, depending on the layer, so only the mean of many is a prediction. A state's shares are as the DFT code divides it among the atoms, and another division would give other shares.", "zero_of_the_shifts": "The blank only adds HfO₂ to HfO₂, which should shift nothing, yet its vacuum step lies 0.26 ± 0.05 V from that of the stack with no layer, for an unknown cause. So the zero of these shifts is unsure by about that much, and those from the blank were mostly more negative than the measured ones.", "threshold_shift_of_all_cells_V": {"mean": -0.517, "standard_error": 0.08, "cells": 126, "mean_from_the_stack_with_no_layer": -0.257}, "r2SCAN": {"vacuum_step_hafnia_less_silica_eV": 0.805, "slab_gap_eV": 3.733, "highest_filled_state_shares": {"Si": 0.0, "O": 0.95, "Hf": 0.04, "Li": 0.0, "Ta": 0.0}, "lowest_empty_state_shares": {"Si": 0.02, "O": 0.35, "Hf": 0.04, "Li": 0.01, "Ta": 0.59}, "threshold_shift_V": -1.201, "largest_force_left_eV_per_angstrom": 0.289, "dopants": {"Li": {"effective_coordination_number": 3.45, "oxygen_bond_angstrom": 2.002, "share_of_its_oxygens_on_Si": 0.88, "share_of_its_oxygens_on_Hf": 0.25}, "Ta": {"effective_coordination_number": 4.7, "oxygen_bond_angstrom": 1.918, "share_of_its_oxygens_on_Si": 0.35, "share_of_its_oxygens_on_Hf": 0.58}}, "Si_O_Si_bridges": 41, "oxygens_on_one_Si": 14, "O_O_bonds": 0}, "structure_from_the_learned_potentials": {"cell_angstrom": [10.5, 10.5, 30.0], "elements": "Si O O Si Si Si Si O O Si Si O Si O O O O O O Si O O Si O O O O Si O Si O Si O O O O O O Si O O O Si O Si O Si Si O Si O Si Si O O Si O O O O O O O Si O Si O O O O O O O O O O Hf O O O O O O Hf Hf O Hf Hf Hf Hf O Hf O O Hf Hf Hf O O O O O O Hf Hf O O O O O O O Hf O O Hf O O O O O Hf O Hf O O O O O O O Hf O Hf O Hf Hf O O O Hf O Hf Hf O O Li O O Ta O O O Li O O O Ta O Ta O O O O Ta O Ta Ta", "tags": "111001111100101010001101100110101000101010111000011100101001101101110101111211211211111112111211211121221121112122111221211122121221121121112211111111111111111111111111", "positions_angstrom": [[8.102, 5.336, 14.52], [3.048, 4.078, 10.84], [3.588, 8.443, 12.124], [3.596, 3.694, 6.504], [5.059, 10.08, 8.323], [5.297, 4.894, 13.638], [1.583, 8.054, 14.934], [8.174, 9.367, 13.976], [0.546, 4.942, 17.225], [2.084, 7.824, 11.926], [6.963, 6.134, 8.091], [6.933, 4.547, 8.381], [0.458, 10.077, 10.961], [4.485, 0.013, 5.113], [2.269, 6.397, 11.255], [4.47, 0.942, 7.627], [1.85, 0.414, 11.062], [0.477, 1.61, 7.77], [4.698, 9.013, 7.176], [1.615, 8.083, 6.962], [2.879, 0.695, 15.7], [10.158, 5.99, 9.234], [4.222, 6.594, 6.456], [6.482, 2.772, 10.532], [4.381, 6.137, 13.129], [10.227, 4.294, 7.113], [6.672, 10.283, 8.49], [4.88, 7.602, 12.668], [6.268, 6.19, 21.962], [5.058, 1.201, 6.11], [8.072, 6.84, 15.104], [3.952, 9.093, 5.712], [10.032, 10.376, 9.608], [4.401, 7.62, 5.176], [2.312, 8.982, 5.753], [0.42, 6.954, 6.89], [3.112, 8.334, 15.306], [8.428, 6.353, 7.388], [2.989, 3.449, 9.347], [5.656, 6.439, 7.199], [1.043, 8.574, 10.929], [4.059, 3.789, 8.051], [3.383, 0.66, 10.512], [3.14, 1.868, 9.49], [7.476, 3.343, 9.389], [4.502, 2.638, 5.659], [7.608, 0.792, 7.591], [0.862, 3.185, 7.588], [8.03, 2.126, 8.462], [8.323, 9.815, 12.412], [9.597, 5.055, 14.0], [9.624, 5.149, 10.519], [9.959, 5.845, 7.629], [2.048, 3.235, 6.487], [8.162, 8.601, 11.276], [10.395, 0.1, 8.024], [7.114, 7.22, 9.311], [1.39, 3.783, 9.014], [3.802, 5.15, 5.855], [4.176, 9.949, 9.676], [9.873, 10.296, 12.139], [8.996, 0.065, 7.162], [8.855, 3.822, 10.058], [1.926, 4.902, 11.73], [0.916, 9.347, 7.763], [7.412, 7.197, 10.925], [4.41, 1.1, 11.649], [7.189, 0.345, 11.922], [6.688, 1.162, 6.275], [1.364, 7.744, 13.362], [2.917, 7.122, 7.371], [8.475, 6.045, 11.278], [3.997, 2.313, 20.803], [1.563, 3.362, 20.298], [9.326, 9.863, 19.937], [6.851, 0.283, 24.887], [0.809, 4.733, 15.061], [5.346, 1.116, 14.029], [8.781, 6.059, 23.247], [6.644, 2.956, 20.259], [8.694, 3.092, 18.104], [10.045, 4.019, 22.506], [7.117, 0.088, 18.779], [7.481, 4.304, 19.169], [8.876, 1.035, 18.716], [3.906, 0.218, 18.731], [2.756, 9.098, 19.947], [5.315, 6.766, 20.267], [0.329, 2.411, 21.759], [5.379, 5.859, 23.756], [9.159, 7.518, 21.002], [5.674, 2.429, 22.005], [3.385, 6.022, 17.278], [3.692, 9.45, 23.715], [5.696, 10.094, 20.024], [10.459, 5.989, 21.761], [7.718, 7.637, 22.541], [5.384, 9.549, 16.299], [1.127, 6.704, 15.744], [4.109, 10.089, 21.226], [6.764, 4.86, 24.73], [7.72, 1.055, 15.97], [0.484, 7.56, 23.011], [5.611, 9.902, 23.696], [8.347, 8.205, 19.17], [6.736, 8.51, 20.742], [7.525, 2.726, 22.797], [3.65, 7.648, 21.29], [4.23, 5.176, 20.191], [9.263, 4.854, 20.056], [2.103, 2.522, 22.632], [9.847, 2.111, 20.057], [2.856, 0.594, 22.459], [6.177, 7.93, 23.867], [2.155, 3.258, 15.497], [9.294, 9.97, 15.662], [7.972, 8.839, 16.825], [6.497, 0.315, 22.079], [4.737, 4.146, 22.733], [10.055, 0.414, 17.257], [3.625, 6.59, 24.259], [3.089, 4.217, 21.479], [3.396, 3.455, 18.242], [1.08, 1.653, 16.042], [8.66, 9.316, 23.158], [10.004, 0.851, 22.602], [10.162, 3.17, 15.72], [9.016, 2.446, 24.836], [5.984, 4.625, 17.831], [1.952, 5.685, 22.224], [4.572, 1.336, 23.283], [0.108, 3.829, 18.89], [4.766, 8.364, 19.015], [8.293, 0.975, 23.717], [1.101, 8.292, 20.528], [10.34, 9.31, 21.799], [8.418, 4.102, 23.932], [1.063, 5.759, 19.571], [1.797, 0.501, 20.533], [7.132, 6.477, 19.23], [2.575, 7.718, 23.014], [1.57, 9.649, 22.763], [2.817, 1.813, 19.201], [4.046, 7.961, 17.016], [5.068, 3.532, 12.798], [0.582, 9.211, 15.388], [8.113, 9.3, 9.484], [2.256, 8.265, 18.061], [7.654, 2.466, 13.334], [6.053, 1.913, 12.282], [5.715, 8.351, 13.818], [9.922, 7.481, 18.141], [4.662, 4.537, 15.07], [3.289, 3.36, 13.99], [1.994, 4.599, 13.308], [7.714, 4.128, 15.547], [0.355, 4.67, 11.4], [6.759, 8.17, 15.449], [6.841, 5.339, 13.476], [4.42, 4.322, 17.0], [1.173, 2.161, 17.976], [5.043, 2.357, 16.59], [9.994, 1.085, 14.636], [5.693, 6.981, 16.327], [4.734, 0.791, 15.727], [5.927, 7.256, 11.482], [1.069, 6.676, 17.97], [8.475, 2.427, 15.023]]}, "structure_after_r2SCAN": {"cell_angstrom": [10.5, 10.5, 30.0], "elements": "Si O O Si Si Si Si O O Si Si O Si O O O O O O Si O O Si O O O O Si O Si O Si O O O O O O Si O O O Si O Si O Si Si O Si O Si Si O O Si O O O O O O O Si O Si O O O O O O O O O O Hf O O O O O O Hf Hf O Hf Hf Hf Hf O Hf O O Hf Hf Hf O O O O O O Hf Hf O O O O O O O Hf O O Hf O O O O O Hf O Hf O O O O O O O Hf O Hf O Hf Hf O O O Hf O Hf Hf O O Li O O Ta O O O Li O O O Ta O Ta O O O O Ta O Ta Ta", "tags": "111001111100101010001101100110101000101010111000011100101001101101110101111211211211111112111211211121221121112122111221211122121221121121112211111111111111111111111111", "positions_angstrom": [[8.293, 5.415, 14.593], [3.079, 4.152, 10.822], [3.735, 8.525, 12.194], [3.596, 3.694, 6.504], [5.059, 10.08, 8.323], [5.47, 5.009, 13.718], [1.761, 8.156, 15.049], [8.374, 9.43, 14.021], [0.864, 4.98, 17.348], [2.223, 7.916, 12.017], [6.963, 6.134, 8.091], [6.933, 4.547, 8.381], [0.582, 10.132, 10.985], [4.485, 0.013, 5.113], [2.38, 6.468, 11.383], [4.47, 0.942, 7.627], [1.975, 0.462, 11.137], [0.477, 1.61, 7.77], [4.698, 9.013, 7.176], [1.615, 8.083, 6.962], [3.099, 0.819, 15.781], [10.221, 6.007, 9.216], [4.222, 6.594, 6.456], [6.573, 2.79, 10.55], [4.542, 6.257, 13.253], [10.227, 4.294, 7.113], [6.672, 10.283, 8.49], [5.041, 7.715, 12.759], [6.571, 6.307, 22.108], [5.058, 1.201, 6.11], [8.302, 6.911, 15.198], [3.952, 9.093, 5.712], [10.146, 10.468, 9.644], [4.401, 7.62, 5.176], [2.312, 8.982, 5.753], [0.42, 6.954, 6.89], [3.293, 8.425, 15.437], [8.428, 6.353, 7.388], [2.995, 3.475, 9.356], [5.656, 6.439, 7.199], [1.178, 8.632, 10.989], [4.059, 3.789, 8.051], [3.49, 0.715, 10.561], [3.201, 1.905, 9.53], [7.522, 3.384, 9.39], [4.502, 2.638, 5.659], [7.608, 0.792, 7.591], [0.862, 3.185, 7.588], [8.03, 2.126, 8.462], [8.478, 9.861, 12.464], [9.778, 5.098, 14.057], [9.691, 5.208, 10.526], [9.959, 5.845, 7.629], [2.048, 3.235, 6.487], [8.268, 8.721, 11.258], [10.395, 0.1, 8.024], [7.073, 7.165, 9.335], [1.39, 3.783, 9.014], [3.802, 5.15, 5.855], [4.22, 9.982, 9.701], [10.009, 10.374, 12.168], [8.996, 0.065, 7.162], [8.903, 3.884, 10.047], [1.997, 4.961, 11.777], [0.916, 9.347, 7.763], [7.517, 7.311, 10.894], [4.564, 1.178, 11.65], [7.363, 0.422, 11.939], [6.688, 1.162, 6.275], [1.526, 7.897, 13.465], [2.917, 7.122, 7.371], [8.581, 6.152, 11.273], [4.336, 2.424, 20.933], [1.883, 3.458, 20.447], [9.54, 9.913, 20.045], [7.188, 0.36, 25.046], [0.992, 4.812, 15.158], [5.5, 1.262, 14.058], [9.117, 6.137, 23.406], [6.963, 3.205, 20.476], [9.018, 3.204, 18.254], [10.382, 4.096, 22.665], [7.245, 0.573, 18.933], [7.79, 4.417, 19.27], [9.136, 1.124, 18.911], [4.119, 0.285, 18.84], [3.053, 9.211, 20.072], [5.613, 6.876, 20.428], [0.667, 2.48, 21.908], [5.715, 5.937, 23.916], [9.524, 7.554, 21.195], [6.012, 2.505, 22.162], [3.616, 6.128, 17.385], [4.028, 9.528, 23.874], [6.021, 10.16, 20.132], [10.798, 6.033, 21.965], [8.054, 7.715, 22.7], [5.583, 9.667, 16.378], [1.329, 6.776, 15.816], [4.436, 10.222, 21.33], [7.1, 4.938, 24.89], [7.876, 1.189, 15.876], [0.82, 7.638, 23.17], [5.948, 9.979, 23.856], [8.795, 8.092, 19.399], [7.107, 8.598, 20.844], [7.861, 2.803, 22.957], [3.957, 7.779, 21.427], [4.515, 5.305, 20.351], [9.577, 4.968, 20.192], [2.439, 2.6, 22.791], [10.162, 2.203, 20.216], [3.192, 0.672, 22.619], [6.513, 8.007, 24.026], [2.36, 3.377, 15.605], [9.488, 10.119, 15.722], [8.157, 8.996, 16.822], [6.833, 0.392, 22.239], [5.073, 4.224, 22.893], [10.181, 0.604, 17.314], [3.961, 6.668, 24.418], [3.429, 4.288, 21.647], [3.679, 3.55, 18.357], [1.296, 1.771, 16.18], [8.996, 9.394, 23.318], [10.34, 0.928, 22.761], [10.366, 3.26, 15.824], [9.352, 2.524, 24.996], [6.239, 4.71, 17.93], [2.288, 5.763, 22.384], [4.908, 1.414, 23.443], [0.402, 3.907, 19.041], [5.086, 8.459, 19.129], [8.63, 1.053, 23.877], [1.383, 8.438, 20.652], [10.672, 9.407, 21.977], [8.754, 4.18, 24.091], [1.392, 5.85, 19.686], [2.093, 0.632, 20.716], [7.425, 6.536, 19.364], [2.911, 7.796, 23.174], [1.906, 9.727, 22.922], [3.114, 1.916, 19.355], [4.293, 8.102, 17.113], [5.241, 3.674, 12.809], [0.773, 9.316, 15.536], [7.877, 10.366, 10.115], [2.55, 8.344, 18.212], [7.822, 2.607, 13.306], [6.177, 2.03, 12.362], [5.884, 8.485, 13.893], [10.25, 7.505, 18.218], [4.867, 4.591, 15.144], [3.442, 3.45, 14.08], [2.109, 4.612, 13.341], [7.924, 4.194, 15.605], [0.428, 4.748, 11.415], [6.982, 8.25, 15.498], [7.014, 5.454, 13.573], [4.668, 4.429, 17.104], [1.466, 2.208, 18.112], [5.265, 2.45, 16.668], [10.224, 1.202, 14.66], [5.901, 7.077, 16.388], [4.949, 0.899, 15.794], [6.079, 7.369, 11.572], [1.434, 6.7, 18.066], [8.714, 2.534, 14.983]]}, "run_times": ["melt and quench of 2 cells with the learned potential PET-MAD, 64 runs (168 atoms): 2,199 to 11,601 s each on 4 vCPUs (AMD EPYC, Intel Xeon).", "r²SCAN relaxation, 127 runs (168 atoms): 124 to 690 s each on 16 vCPUs (AMD EPYC, Intel Xeon).", "HSE06 single point, 4 runs (168 atoms): 436 to 1,161 s each on 16 vCPUs (AMD EPYC, Intel Xeon)."]}